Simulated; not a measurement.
{"formula": "CaAg2Ga3", "space_group": "P6/mmm", "property": "optical response and colour of a metal", "method": {"name": "r²SCAN", "program": "dft", "known_error": "In our tests on 21 metals, its reflectance near 633 nm missed the measured one by 4 percentage points in the median, but by 19 to 28 in copper, TiN and AuAl₂, and in an earlier test by 38 in VN."}, "notes": ["The spectrum is that of independent particles, without local fields or spin–orbit coupling. The free electrons' damping isn't calculated, but taken as 0.1 eV. The transitions between bands are smeared by 0.1 eV, and their lifetimes, which would smooth peaks and dips, are left out.", "A reflectance is a flat surface's at normal incidence, and the colour is that of its mirror reflection in daylight. They and ε are means over polarisations. The film is free-standing and has that mean ε, and the sunlight is AM1.5G. The sphere is far smaller than the wavelength, and a value for a range is a mean over photon energy. The dip is the lowest clear local minimum from 390 to 750 nm, and its place is only rough.", "r²SCAN puts the filled d bands of Ag too high, so any transitions from them begin too low, in a true metal by some tenths of an eV.", "The lowest plasmon is taken as the first energy at which ε₁ rises through zero with an ε₂ under 2, or under 5 if that zero is sharp. The strongest peak of energy loss can lie far higher. Over 8 eV ε₁ often grazes zero, so the plasmon can be many eV wide, and another zero could have counted. Its energy hasn't been tested against measurement."], "values": {"unscreened_plasma_energy_of_free_electrons_eV": 6.33, "polarisation_of_plasmon_and_onset": "none, as they are those of the mean ε", "lowest_plasmon_eV": 12.21, "interband_onset_eV": null, "reflectance_percent": {"450 nm": 60, "550 nm": 51, "633 nm": 65, "650 nm": 68}, "permittivity_at_633_nm": {"ε1": -9.9, "ε2": 11}, "dip_in_reflectance": {"wavelength_nm": 550, "reflectance_percent": 51}, "interband_ε2": {"0.5 eV": 34, "0.75 eV": 25, "1 eV": 59, "1.25 eV": 38, "1.5 eV": 20, "2 eV": 10, "3 eV": 13, "5 eV": 4.7}, "plasmonic_quality_−ε1/ε2_at_633_nm": 0.89, "colour_CIELAB": {"L*": 79, "a*": 8, "b*": -4, "C*": 9}, "sunlight_absorbed_by_an_opaque_piece_percent": 30, "daylight_through_a_10_nm_film_percent": 34, "width_of_hyperbolic_range_eV": 0.0, "absorption_of_a_small_sphere_in_water_um2_per_um3": {"400 to 700 nm": 17, "700 to 1350 nm": 3.2}, "mean_interband_ε2_from_800_to_2500_nm": 35}, "structure": {"cell": {"a": 5.471, "c": 4.43}, "sites": [["Ca", "1a", 0, 0, 0], ["Ag", "2c", "1/3", "2/3", 0], ["Ga", "3g", 0.5, 0, 0.5]], "relaxed_in": "r²SCAN", "starting_structure": "a calculated one from the Alexandria database"}, "ground_state": {"method": "r²SCAN", "program": "dft", "energy_above_hull_meV_per_atom": 63, "magnetic_order": "none"}, "notes_on_the_results": {"notes": ["The free electrons' plasma energy is 6.33 eV (6.3 across c and 6.4 along c). The mean ε₁ first rises through zero at 2.32 eV, but with an ε₂ of 13 that is too damped to count as a plasmon. The lowest zero that is sharp, or has little loss, is the plasmon at 12.21 eV.", "Up to 8 eV, the mean ε₂ of the transitions between bands has local peaks of 60 at 1.0 eV and 18 at 2.6 eV. It is already over 1 at 0.3 eV, the lowest energy that is looked at, so no onset is given. A clear window, in which it stays under 1 just above the plasmon, is looked for only where the plasmon lies under 5 eV.", "At 633 nm, by axis, ε is −12 + 13i across c and −4.9 + 7.1i along c. Depending on the polarisation, it reflects 70% across c and 56% along c, a contrast of 14 points.", "Between 0.5 and 5 eV, a small sphere of it in water absorbs with its most prominent peak at 2.05 eV, where its cross-section for each volume is 19 μm² per μm³ and ε is −1.8 + 6.7i for the polarisation that absorbs most. By 5 eV that cross-section has risen further, to 117. The sphere's plasmon needs ε₁ near −3.5 and a small ε₂.", "From 2.10 eV to 2.50 eV, ε₁ is negative for one polarisation and positive for another. But to count as hyperbolic it has to be larger in size than ε₂ in both, and no such range is 0.05 eV wide. Within that stretch it comes nearest at 2.20 eV, where ε is −7.4 + 12i across c and 4.9 + 7.4i along c."]}, "run_times": {"this_property": ["r²SCAN single point with independent-particle optics (6 atoms, 640 k-points, 85 bands, k·p interpolation between the k-points): 58 s on 4 vCPUs (AMD EPYC)."]}}